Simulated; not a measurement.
{"formula": "AgCoF3", "space_group": "R-3c", "property": "effective masses", "method": {"name": "r²SCAN+U without spin–orbit coupling or phonons, as the bare bands' conductivity masses, averaged over each edge's carriers at 300 K", "program": "The DFT code and BoltzTraP2 26.3.1"}, "notes": ["A carrier's mass is the harmonic mean over directions.", "The distance to the next band is the least at one k-point, among the states within 0.1 eV of the edge.", "The moments are held in their order, which a real crystal may have lost at 300 K. Another order, even of nearly the same energy, can halve or double a heavy mass.", "These masses can depend strongly on the U, and with the same U two codes differed by a quarter in one of our tests. Real carriers in such a crystal may hop as small polarons, which are left out.", "Coordinates of k are in the reciprocal axes of the conventional cell.", "The remaining notes are on the crystal's structure and ground state.", "In our tests on five chlorides and bromides, the gap in r²SCAN with a U was up to 1.5 eV too narrow. We have tested no fluoride, whose gap may be several eV too narrow.", "r²SCAN+U can choose the wrong magnetic order, or give one to a crystal that really has none."], "caution": "Some of these results are doubtful; see the notes after them.", "structure": {"cell": {"a": 5.689, "c": 13.441}, "sites": [["Ag", "6a", 0, 0, 0.25], ["Co", "6b", 0, 0, 0], ["F", "18e", 0.4185, 0, 0.25]], "relaxed_in": "r²SCAN+U (U = 2.3 eV on Co)", "starting_structure": "a calculated one from the Alexandria database"}, "values": {"electron_mass_mₑ": 0.48, "electron_masses_by_direction_mₑ": {"in the ab plane": 0.46, "along c": 0.52}, "electron_density_of_states_mass_mₑ": 0.48, "effective_density_of_conduction_states_at_300_K_per_cm3": 8.3e+18, "conduction_bottom_at": "Γ", "distance_to_the_next_conduction_band_of_its_spin_eV": 1.74, "hole_mass_mₑ": 6.8, "hole_masses_by_direction_mₑ": {"in the ab plane": 5.7, "along c": 11}, "hole_density_of_states_mass_mₑ": 12, "effective_density_of_valence_states_at_300_K_per_cm3": 1e+21, "valence_top_at": "zone-boundary point k = (0, 0.5, 1)", "distance_to_the_next_valence_band_of_its_spin_eV": 0.0}, "ground_state": {"method": "r²SCAN+U", "program": "dft", "energy_above_hull_meV_per_atom": 0, "magnetic_order": "antiferromagnetic"}, "notes_on_the_results": {"on_the_method": {"known_error": "We have no test on magnets or on bands as narrow as its holes', whose masses depend strongly on the functional and the U, and whose real carriers often hop as small polarons."}}, "run_times": {"this_property": ["r²SCAN+U single point with band energies, 6 runs (10 atoms, 7×7×7 k-mesh, spin-polarised): from 7 s (bands at 17 k-points) to 20 s (bands at 320 k-points) on 16 vCPUs (AMD EPYC), summing to 84 s.", "BoltzTraP2, band interpolation and Boltzmann transport (10 atoms, 8 bands, 541 irreducible k-points): 43 s on 4 vCPUs (AMD EPYC).", "Together these used 25 vCPU-minutes."]}}